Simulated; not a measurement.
{"series": "The ions of TiCl3X, in the gas", "what_changes": "the ligand X", "about": "These values are gathered from the members' own records, and the series may have further members that aren't given here. A pair of members is compared in the methods that have both. The methods disagree on it if two put it in opposite orders, each by more than any stated margin, and it's otherwise too close to tell if one is within that margin. Signs are counted likewise. A percentage is null where the mean size is within the margin. Agreement between methods doesn't show that they're right.", "quantities": [{"quantity": "the vertical ionisation energy, in eV", "methods_and_checks": ["Single points in PySCF, in a triple-zeta basis with diffuse functions (quadruple zeta for CCSD(T)), on ωB97X-D3(BJ) structures, with a shared spin–orbit shift and, unless the value is vertical, zero-point energy. A member may never have been made. The check that follows covers only the members that are marked as within it. On 24 measured vertical ionisation energies of transition metals' compounds (d⁰ and d¹⁰ halides and oxides, metallocenes and two carbonyls), ωB97M-V is off by a mean of 0.22 eV (2.3%), which passes the limit of 5% that was set beforehand, as do its trends."], "members": [{"member": "TiCpCl3 (X = Cp)", "ωB97M-V": 9.76, "PBE0-D3(BJ)": 9.52, "r²SCAN-D4": 9.32, "B2GP-PLYP-D3(BJ)": 9.69}, {"member": "Ti(MeCp)Cl3 (X = MeCp, methylcyclopentadienyl)", "ωB97M-V": 9.45, "PBE0-D3(BJ)": 9.24, "r²SCAN-D4": 9.05, "B2GP-PLYP-D3(BJ)": 9.41}, {"member": "Ti(allyl)Cl3 (X = allyl, allyl)", "ωB97M-V": 9.24, "PBE0-D3(BJ)": 9.05, "r²SCAN-D4": 8.88, "B2GP-PLYP-D3(BJ)": 9.12, "CCSD(T)": 9.22}, {"member": "TiHCl3 (X = H)", "ωB97M-V": 11.96, "PBE0-D3(BJ)": 11.58, "r²SCAN-D4": 11.38, "B2GP-PLYP-D3(BJ)": 11.85, "CCSD(T)": 11.98}, {"member": "TiMeCl3 (X = Me)", "ωB97M-V": 10.9, "PBE0-D3(BJ)": 10.69, "r²SCAN-D4": 10.49, "B2GP-PLYP-D3(BJ)": 10.64, "CCSD(T)": 10.77}, {"member": "TiEtCl3 (X = Et)", "ωB97M-V": 10.16, "PBE0-D3(BJ)": 9.94, "r²SCAN-D4": 9.73, "B2GP-PLYP-D3(BJ)": 9.97, "CCSD(T)": 10.11}, {"member": "Ti(iPr)Cl3 (X = iPr, isopropyl)", "ωB97M-V": 9.64, "PBE0-D3(BJ)": 9.42, "r²SCAN-D4": 9.21, "B2GP-PLYP-D3(BJ)": 9.49, "CCSD(T)": 9.64}, {"member": "Ti(tBu)Cl3 (X = tBu, tert-butyl)", "ωB97M-V": 9.28, "PBE0-D3(BJ)": 9.07, "r²SCAN-D4": 8.85, "B2GP-PLYP-D3(BJ)": 9.15}, {"member": "Ti(CH2tBu)Cl3 (X = CH2tBu, neopentyl)", "ωB97M-V": 9.9, "PBE0-D3(BJ)": 9.64, "r²SCAN-D4": 9.43, "B2GP-PLYP-D3(BJ)": 9.7}, {"member": "Ti(CH2SiMe3)Cl3 (X = CH2SiMe3, trimethylsilylmethyl)", "ωB97M-V": 9.98, "PBE0-D3(BJ)": 9.67, "r²SCAN-D4": 9.42, "B2GP-PLYP-D3(BJ)": 9.82}, {"member": "Ti(CH2Ph)Cl3 (X = CH2Ph, benzyl)", "ωB97M-V": 8.57, "PBE0-D3(BJ)": 8.43, "r²SCAN-D4": 8.3, "B2GP-PLYP-D3(BJ)": 8.56}, {"member": "Ti(CF3)Cl3 (X = CF3, trifluoromethyl)", "ωB97M-V": 11.32, "PBE0-D3(BJ)": 11.12, "r²SCAN-D4": 10.84, "B2GP-PLYP-D3(BJ)": 11.13}, {"member": "Ti(vinyl)Cl3 (X = vinyl, vinyl)", "ωB97M-V": 10.55, "PBE0-D3(BJ)": 10.39, "r²SCAN-D4": 10.23, "B2GP-PLYP-D3(BJ)": 10.54, "CCSD(T)": 10.71}, {"member": "TiPhCl3 (X = Ph)", "ωB97M-V": 9.49, "PBE0-D3(BJ)": 9.41, "r²SCAN-D4": 9.31, "B2GP-PLYP-D3(BJ)": 9.53}, {"member": "Ti(SiH3)Cl3 (X = SiH3, silyl)", "ωB97M-V": 9.78, "PBE0-D3(BJ)": 9.53, "r²SCAN-D4": 9.38, "B2GP-PLYP-D3(BJ)": 9.6, "CCSD(T)": 9.72}, {"member": "Ti(SiMe3)Cl3 (X = SiMe3, trimethylsilyl)", "ωB97M-V": 8.72, "PBE0-D3(BJ)": 8.47, "r²SCAN-D4": 8.27, "B2GP-PLYP-D3(BJ)": 8.66}, {"member": "Ti(SiCl3)Cl3 (X = SiCl3, trichlorosilyl)", "ωB97M-V": 9.91, "PBE0-D3(BJ)": 9.66, "r²SCAN-D4": 9.45, "B2GP-PLYP-D3(BJ)": 9.77}, {"member": "Ti(GeH3)Cl3 (X = GeH3, germyl)", "ωB97M-V": 9.65, "PBE0-D3(BJ)": 9.48, "r²SCAN-D4": 9.35, "B2GP-PLYP-D3(BJ)": 9.57, "CCSD(T)": 9.67}, {"member": "TiFCl3 (X = F)", "note": "It's within the check.", "ωB97M-V": 11.95, "PBE0-D3(BJ)": 11.6, "r²SCAN-D4": 11.38, "B2GP-PLYP-D3(BJ)": 11.83, "CCSD(T)": 11.95}, {"member": "TiCl4 (X = Cl)", "note": "It's within the check.", "ωB97M-V": 11.83, "PBE0-D3(BJ)": 11.47, "r²SCAN-D4": 11.17, "B2GP-PLYP-D3(BJ)": 11.67, "CCSD(T)": 11.81}, {"member": "TiCl3Br (X = Br)", "note": "It's within the check.", "ωB97M-V": 11.11, "PBE0-D3(BJ)": 10.91, "r²SCAN-D4": 10.74, "B2GP-PLYP-D3(BJ)": 11.07, "CCSD(T)": 11.15}, {"member": "TiCl3I (X = I)", "note": "It's within the check.", "ωB97M-V": 10.02, "PBE0-D3(BJ)": 10.01, "r²SCAN-D4": 9.93, "B2GP-PLYP-D3(BJ)": 10.05, "CCSD(T)": 10.09}, {"member": "TiCl3(NCO) (X = NCO, isocyanato)", "ωB97M-V": 11.4, "PBE0-D3(BJ)": 11.1, "r²SCAN-D4": 10.82, "B2GP-PLYP-D3(BJ)": 11.46, "CCSD(T)": 11.4}, {"member": "TiCl3(NH2) (X = NH2, amido)", "ωB97M-V": 10.54, "PBE0-D3(BJ)": 10.27, "r²SCAN-D4": 10.07, "B2GP-PLYP-D3(BJ)": 10.44, "CCSD(T)": 10.52}, {"member": "TiCl3(NHMe) (X = NHMe, methylamido)", "ωB97M-V": 9.88, "PBE0-D3(BJ)": 9.67, "r²SCAN-D4": 9.5, "B2GP-PLYP-D3(BJ)": 9.86, "CCSD(T)": 9.97}, {"member": "TiCl3(NHtBu) (X = NHtBu, tert-butylamido)", "ωB97M-V": 9.57, "PBE0-D3(BJ)": 9.33, "r²SCAN-D4": 9.16, "B2GP-PLYP-D3(BJ)": 9.57}, {"member": "TiCl3(NMe2) (X = NMe2, dimethylamido)", "ωB97M-V": 9.4, "PBE0-D3(BJ)": 9.21, "r²SCAN-D4": 9.06, "B2GP-PLYP-D3(BJ)": 9.44, "CCSD(T)": 9.55}, {"member": "TiCl3(NEtMe) (X = NEtMe, ethylmethylamido)", "ωB97M-V": 9.32, "PBE0-D3(BJ)": 9.12, "r²SCAN-D4": 8.96, "B2GP-PLYP-D3(BJ)": 9.36}, {"member": "TiCl3(NEt2) (X = NEt2, diethylamido)", "ωB97M-V": 9.24, "PBE0-D3(BJ)": 9.03, "r²SCAN-D4": 8.87, "B2GP-PLYP-D3(BJ)": 9.28}, {"member": "TiCl3(NC4H8) (X = NC4H8, pyrrolidino)", "ωB97M-V": 9.11, "PBE0-D3(BJ)": 8.92, "r²SCAN-D4": 8.77, "B2GP-PLYP-D3(BJ)": 9.17}, {"member": "TiCl3(NSi2H6) (X = NSi2H6, disilylamido)", "ωB97M-V": 10.29, "PBE0-D3(BJ)": 9.97, "r²SCAN-D4": 9.77, "B2GP-PLYP-D3(BJ)": 10.3, "CCSD(T)": 10.39}, {"member": "TiCl3(hmds) (X = hmds, bis(trimethylsilyl)amido)", "ωB97M-V": 9.52, "PBE0-D3(BJ)": 9.13, "r²SCAN-D4": 8.88, "B2GP-PLYP-D3(BJ)": 9.55}, {"member": "TiCl3(OH) (X = OH, hydroxo)", "ωB97M-V": 11.54, "PBE0-D3(BJ)": 11.17, "r²SCAN-D4": 10.96, "B2GP-PLYP-D3(BJ)": 11.43, "CCSD(T)": 11.54}, {"member": "TiCl3(OMe) (X = OMe, methoxo)", "ωB97M-V": 11.28, "PBE0-D3(BJ)": 10.88, "r²SCAN-D4": 10.51, "B2GP-PLYP-D3(BJ)": 11.09, "CCSD(T)": 11.26}, {"member": "TiCl3(OEt) (X = OEt, ethoxo)", "ωB97M-V": 11.16, "PBE0-D3(BJ)": 10.69, "r²SCAN-D4": 10.35, "B2GP-PLYP-D3(BJ)": 11.18, "CCSD(T)": 11.21}, {"member": "TiCl3(OiPr) (X = OiPr, isopropoxo)", "note": "In B2GP-PLYP-D3(BJ), TiCl3(OiPr)⁺ at the neutral's structure slid away from the electronic state that it started in.", "ωB97M-V": 11.05, "PBE0-D3(BJ)": 10.59, "r²SCAN-D4": 10.24, "B2GP-PLYP-D3(BJ)": 11.09}, {"member": "TiCl3(OtBu) (X = OtBu, tert-butoxo)", "ωB97M-V": 10.93, "PBE0-D3(BJ)": 10.47, "r²SCAN-D4": 10.12, "B2GP-PLYP-D3(BJ)": 10.96}, {"member": "TiCl3(OCH2CF3) (X = OCH2CF3, 2,2,2-trifluoroethoxo)", "ωB97M-V": 11.48, "PBE0-D3(BJ)": 11.09, "r²SCAN-D4": 10.73, "B2GP-PLYP-D3(BJ)": 11.35}, {"member": "TiCl3(OPh) (X = OPh, phenoxo)", "ωB97M-V": 9.04, "PBE0-D3(BJ)": 8.96, "r²SCAN-D4": 8.86, "B2GP-PLYP-D3(BJ)": 9.12}, {"member": "TiCl3(OSiH3) (X = OSiH3, siloxo)", "ωB97M-V": 11.44, "PBE0-D3(BJ)": 10.98, "r²SCAN-D4": 10.62, "B2GP-PLYP-D3(BJ)": 11.26, "CCSD(T)": 11.43}, {"member": "TiCl3(OSiMe3) (X = OSiMe3, trimethylsiloxo)", "ωB97M-V": 10.77, "PBE0-D3(BJ)": 10.31, "r²SCAN-D4": 9.95, "B2GP-PLYP-D3(BJ)": 10.77}, {"member": "TiCl3(SMe) (X = SMe, methanethiolato)", "ωB97M-V": 9.73, "PBE0-D3(BJ)": 9.61, "r²SCAN-D4": 9.53, "B2GP-PLYP-D3(BJ)": 9.71, "CCSD(T)": 9.81}, {"member": "TiCl3(StBu) (X = StBu, tert-butanethiolato)", "ωB97M-V": 9.4, "PBE0-D3(BJ)": 9.25, "r²SCAN-D4": 9.17, "B2GP-PLYP-D3(BJ)": 9.39}, {"member": "TiCl3(O2CH) (X = O2CH, formato)", "ωB97M-V": 11.41, "PBE0-D3(BJ)": 11.08, "r²SCAN-D4": 10.86, "B2GP-PLYP-D3(BJ)": 11.34, "CCSD(T)": 11.42}, {"member": "TiCl3(OAc) (X = OAc, acetato)", "ωB97M-V": 11.16, "PBE0-D3(BJ)": 10.83, "r²SCAN-D4": 10.56, "B2GP-PLYP-D3(BJ)": 11.1, "CCSD(T)": 11.18}, {"member": "TiCl3(acac) (X = acac, acetylacetonato)", "ωB97M-V": 9.65, "PBE0-D3(BJ)": 9.41, "r²SCAN-D4": 9.16, "B2GP-PLYP-D3(BJ)": 9.63}, {"member": "TiCl3(hfac) (X = hfac, hexafluoroacetylacetonato)", "ωB97M-V": 10.65, "PBE0-D3(BJ)": 10.35, "r²SCAN-D4": 10.07, "B2GP-PLYP-D3(BJ)": 10.68}, {"member": "TiCl3(Me-amd) (X = Me-amd, N,N'-dimethylacetamidinato)", "ωB97M-V": 8.76, "PBE0-D3(BJ)": 8.57, "r²SCAN-D4": 8.44, "B2GP-PLYP-D3(BJ)": 8.77}, {"member": "TiCl3(dmae) (X = dmae, 2-dimethylaminoethoxo)", "ωB97M-V": 10.18, "PBE0-D3(BJ)": 9.78, "r²SCAN-D4": 9.48, "B2GP-PLYP-D3(BJ)": 10.12}, {"member": "TiCl3(dmp) (X = dmp, 3-dimethylaminopropyl)", "ωB97M-V": 9.42, "PBE0-D3(BJ)": 9.14, "r²SCAN-D4": 8.93, "B2GP-PLYP-D3(BJ)": 9.22}], "agreement": {"margin": 0.05, "all methods": {"on_each_member's_sign": {"agree": 50, "disagree": 0}, "on_each_pair's_order": {"agree": 1096, "disagree": 40, "too_close_to_tell": 89}}, "PBE0-D3(BJ) against ωB97M-V": {"on_each_member's_sign": {"agree": 50, "disagree": 0}, "on_each_pair's_order": {"agree": 1152, "disagree": 9, "too_close_to_tell": 64}, "mean_difference": -0.266, "mean_absolute_difference_as_percent_of_the_mean_size": 2.6, "mean_absolute_difference_in_changes_between_members_as_percent_of_their_mean_size": 11.5}, "r²SCAN-D4 against ωB97M-V": {"on_each_member's_sign": {"agree": 50, "disagree": 0}, "on_each_pair's_order": {"agree": 1121, "disagree": 28, "too_close_to_tell": 76}, "mean_difference": -0.48, "mean_absolute_difference_as_percent_of_the_mean_size": 4.7, "mean_absolute_difference_in_changes_between_members_as_percent_of_their_mean_size": 19.3}, "B2GP-PLYP-D3(BJ) against ωB97M-V": {"on_each_member's_sign": {"agree": 50, "disagree": 0}, "on_each_pair's_order": {"agree": 1148, "disagree": 8, "too_close_to_tell": 69}, "mean_difference": -0.0606, "mean_absolute_difference_as_percent_of_the_mean_size": 0.8, "mean_absolute_difference_in_changes_between_members_as_percent_of_their_mean_size": 9.5}, "CCSD(T) against ωB97M-V": {"on_each_member's_sign": {"agree": 24, "disagree": 0}, "on_each_pair's_order": {"agree": 263, "disagree": 0, "too_close_to_tell": 13}, "mean_difference": 0.02, "mean_absolute_difference_as_percent_of_the_mean_size": 0.4, "mean_absolute_difference_in_changes_between_members_as_percent_of_their_mean_size": 7.2}}}, {"quantity": "the adiabatic ionisation energy, in eV", "methods_and_checks": ["Single points in PySCF, in a triple-zeta basis with diffuse functions (quadruple zeta for CCSD(T)), on ωB97X-D3(BJ) structures, with a shared spin–orbit shift and, unless the value is vertical, zero-point energy. A member may never have been made. Each ion has the lowest form that any start reached. Other isomers weren't searched for, and may lie lower. The check that follows covers only the members that are marked as within it. On 23 measured adiabatic ionisation energies of transition metals' compounds (small oxides, carbonyls, Cp compounds and three monofluorides), ωB97M-V is off by a mean of 0.22 eV (2.9%), which passes the limit of 5% that was set beforehand, as do its trends."], "members": [{"member": "TiCpCl3 (X = Cp)", "ωB97M-V": 9.33, "PBE0-D3(BJ)": 9.18, "r²SCAN-D4": 9.04, "B2GP-PLYP-D3(BJ)": 9.31}, {"member": "Ti(MeCp)Cl3 (X = MeCp, methylcyclopentadienyl)", "ωB97M-V": 8.99, "PBE0-D3(BJ)": 8.85, "r²SCAN-D4": 8.69, "B2GP-PLYP-D3(BJ)": 8.99}, {"member": "Ti(allyl)Cl3 (X = allyl, allyl)", "note": "Ti(allyl)Cl3⁺ has 1 new C–Cl contact at a bonding distance (1.83 Å). So this value isn't comparable with an intact ion's. ωB97M-V is 0.41 eV from CCSD(T) for this value, so the main value is unsure.", "ωB97M-V": 8.49, "PBE0-D3(BJ)": 8.59, "r²SCAN-D4": 8.92, "B2GP-PLYP-D3(BJ)": 8.9, "CCSD(T)": 8.9}, {"member": "TiHCl3 (X = H)", "note": "TiHCl3⁺ has 1 stretched or broken Ti–H bond (2.97 Å) and 1 new Cl–H contact at a bonding distance (1.29 Å). So this value isn't comparable with an intact ion's.", "ωB97M-V": 8.94, "PBE0-D3(BJ)": 8.97, "r²SCAN-D4": 9.29, "B2GP-PLYP-D3(BJ)": 9.19, "CCSD(T)": 9.28}, {"member": "TiMeCl3 (X = Me)", "ωB97M-V": 9.96, "PBE0-D3(BJ)": 9.79, "r²SCAN-D4": 9.64, "B2GP-PLYP-D3(BJ)": 9.74, "CCSD(T)": 9.88}, {"member": "TiEtCl3 (X = Et)", "ωB97M-V": 9.32, "PBE0-D3(BJ)": 9.13, "r²SCAN-D4": 8.96, "B2GP-PLYP-D3(BJ)": 9.16, "CCSD(T)": 9.33}, {"member": "Ti(iPr)Cl3 (X = iPr, isopropyl)", "ωB97M-V": 8.87, "PBE0-D3(BJ)": 8.66, "r²SCAN-D4": 8.49, "B2GP-PLYP-D3(BJ)": 8.75, "CCSD(T)": 8.94}, {"member": "Ti(tBu)Cl3 (X = tBu, tert-butyl)", "note": "In ωB97M-V the form found of Ti(tBu)Cl3⁺ lies 0.09 eV above TiCl3 and tBu⁺, so it's at best metastable, and a loose complex of those would be lower.", "ωB97M-V": 8.55, "PBE0-D3(BJ)": 8.32, "r²SCAN-D4": 8.15, "B2GP-PLYP-D3(BJ)": 8.45}, {"member": "Ti(CH2tBu)Cl3 (X = CH2tBu, neopentyl)", "note": "In ωB97M-V the form found of Ti(CH2tBu)Cl3⁺ lies 0.71 eV above TiCl3 and CH2tBu⁺ (rearranged), so it's at best metastable, and a loose complex of those would be lower.", "ωB97M-V": 9.1, "PBE0-D3(BJ)": 8.88, "r²SCAN-D4": 8.73, "B2GP-PLYP-D3(BJ)": 8.94}, {"member": "Ti(CH2SiMe3)Cl3 (X = CH2SiMe3, trimethylsilylmethyl)", "note": "In ωB97M-V the form found of Ti(CH2SiMe3)Cl3⁺ lies 0.60 eV above TiCl3 and CH2SiMe3⁺ (rearranged), so it's at best metastable, and a loose complex of those would be lower.", "ωB97M-V": 9.21, "PBE0-D3(BJ)": 8.96, "r²SCAN-D4": 8.8, "B2GP-PLYP-D3(BJ)": 9.05}, {"member": "Ti(CH2Ph)Cl3 (X = CH2Ph, benzyl)", "ωB97M-V": 8.2, "PBE0-D3(BJ)": 8.06, "r²SCAN-D4": 7.96, "B2GP-PLYP-D3(BJ)": 8.17}, {"member": "Ti(CF3)Cl3 (X = CF3, trifluoromethyl)", "note": "Ti(CF3)Cl3⁺ has 1 stretched or broken C–F bond (2.88 Å) and 1 new Ti–F contact at a bonding distance (1.71 Å). So this value isn't comparable with an intact ion's.", "ωB97M-V": 10.15, "PBE0-D3(BJ)": 10.1, "r²SCAN-D4": 9.98, "B2GP-PLYP-D3(BJ)": 10.16}, {"member": "Ti(vinyl)Cl3 (X = vinyl, vinyl)", "note": "Ti(vinyl)Cl3⁺ has 1 new C–Cl contact at a bonding distance (1.75 Å). So this value isn't comparable with an intact ion's. ωB97M-V is 0.40 eV from CCSD(T) for this value, so the main value is unsure.", "ωB97M-V": 8.77, "PBE0-D3(BJ)": 8.82, "r²SCAN-D4": 9.1, "B2GP-PLYP-D3(BJ)": 9.14, "CCSD(T)": 9.17}, {"member": "TiPhCl3 (X = Ph)", "ωB97M-V": 9.12, "PBE0-D3(BJ)": 8.99, "r²SCAN-D4": 8.86, "B2GP-PLYP-D3(BJ)": 9.11}, {"member": "Ti(SiH3)Cl3 (X = SiH3, silyl)", "note": "Ti(SiH3)Cl3⁺ has 1 new Ti–H contact at a bonding distance (2.01 Å) and 1 new Si–Cl contact at a bonding distance (2.11 Å). So this value isn't comparable with an intact ion's.", "ωB97M-V": 7.64, "PBE0-D3(BJ)": 7.75, "r²SCAN-D4": 7.98, "B2GP-PLYP-D3(BJ)": 7.91, "CCSD(T)": 7.97}, {"member": "Ti(SiMe3)Cl3 (X = SiMe3, trimethylsilyl)", "note": "Ti(SiMe3)Cl3⁺ has 1 new Ti–C contact at a bonding distance (2.42 Å) and 1 new Si–Cl contact at a bonding distance (2.17 Å). So this value isn't comparable with an intact ion's.", "ωB97M-V": 6.75, "PBE0-D3(BJ)": 6.8, "r²SCAN-D4": 7.02, "B2GP-PLYP-D3(BJ)": 7.01}, {"member": "Ti(SiCl3)Cl3 (X = SiCl3, trichlorosilyl)", "note": "Ti(SiCl3)Cl3⁺ has 1 new Ti–Cl contact at a bonding distance (2.48 Å) and 1 new Si–Cl contact at a bonding distance (2.09 Å). So this value isn't comparable with an intact ion's.", "ωB97M-V": 7.4, "PBE0-D3(BJ)": 7.56, "r²SCAN-D4": 7.79, "B2GP-PLYP-D3(BJ)": 7.76}, {"member": "Ti(GeH3)Cl3 (X = GeH3, germyl)", "note": "Ti(GeH3)Cl3⁺ has 1 new Ge–Cl contact at a bonding distance (2.31 Å). So this value isn't comparable with an intact ion's. ωB97M-V is 0.40 eV from CCSD(T) for this value, so the main value is unsure.", "ωB97M-V": 7.9, "PBE0-D3(BJ)": 8.03, "r²SCAN-D4": 8.32, "B2GP-PLYP-D3(BJ)": 8.26, "CCSD(T)": 8.3}, {"member": "TiFCl3 (X = F)", "ωB97M-V": 11.45, "PBE0-D3(BJ)": 11.29, "r²SCAN-D4": 11.25, "B2GP-PLYP-D3(BJ)": 11.44, "CCSD(T)": 11.55}, {"member": "TiCl4 (X = Cl)", "ωB97M-V": 11.32, "PBE0-D3(BJ)": 11.15, "r²SCAN-D4": 11.11, "B2GP-PLYP-D3(BJ)": 11.29, "CCSD(T)": 11.39}, {"member": "TiCl3Br (X = Br)", "ωB97M-V": 10.76, "PBE0-D3(BJ)": 10.66, "r²SCAN-D4": 10.65, "B2GP-PLYP-D3(BJ)": 10.78, "CCSD(T)": 10.86}, {"member": "TiCl3I (X = I)", "ωB97M-V": 9.67, "PBE0-D3(BJ)": 9.71, "r²SCAN-D4": 9.71, "B2GP-PLYP-D3(BJ)": 9.74, "CCSD(T)": 9.76}, {"member": "TiCl3(NCO) (X = NCO, isocyanato)", "ωB97M-V": 10.94, "PBE0-D3(BJ)": 10.87, "r²SCAN-D4": 10.74, "B2GP-PLYP-D3(BJ)": 11.01, "CCSD(T)": 10.97}, {"member": "TiCl3(NH2) (X = NH2, amido)", "ωB97M-V": 9.87, "PBE0-D3(BJ)": 9.73, "r²SCAN-D4": 9.63, "B2GP-PLYP-D3(BJ)": 9.76, "CCSD(T)": 9.85}, {"member": "TiCl3(NHMe) (X = NHMe, methylamido)", "note": "In ωB97M-V the form found of TiCl3(NHMe)⁺ lies 0.19 eV above TiCl3 and NHMe⁺ (rearranged), so it's at best metastable, and a loose complex of those would be lower.", "ωB97M-V": 9.18, "PBE0-D3(BJ)": 9.04, "r²SCAN-D4": 8.94, "B2GP-PLYP-D3(BJ)": 9.16, "CCSD(T)": 9.27}, {"member": "TiCl3(NHtBu) (X = NHtBu, tert-butylamido)", "note": "In ωB97M-V the form found of TiCl3(NHtBu)⁺ lies 0.86 eV above TiCl3 and NHtBu⁺ (rearranged), so it's at best metastable, and a loose complex of those would be lower.", "ωB97M-V": 8.93, "PBE0-D3(BJ)": 8.76, "r²SCAN-D4": 8.66, "B2GP-PLYP-D3(BJ)": 8.93}, {"member": "TiCl3(NMe2) (X = NMe2, dimethylamido)", "note": "In ωB97M-V the form found of TiCl3(NMe2)⁺ lies 0.09 eV above TiCl3 and NMe2⁺ (rearranged), so it's at best metastable, and a loose complex of those would be lower.", "ωB97M-V": 8.74, "PBE0-D3(BJ)": 8.59, "r²SCAN-D4": 8.49, "B2GP-PLYP-D3(BJ)": 8.77, "CCSD(T)": 8.88}, {"member": "TiCl3(NEtMe) (X = NEtMe, ethylmethylamido)", "note": "In ωB97M-V the form found of TiCl3(NEtMe)⁺ lies 0.56 eV above TiCl3 and NEtMe⁺ (rearranged), so it's at best metastable, and a loose complex of those would be lower.", "ωB97M-V": 8.65, "PBE0-D3(BJ)": 8.5, "r²SCAN-D4": 8.4, "B2GP-PLYP-D3(BJ)": 8.68}, {"member": "TiCl3(NEt2) (X = NEt2, diethylamido)", "note": "In ωB97M-V the form found of TiCl3(NEt2)⁺ lies 0.56 eV above TiCl3 and NEt2⁺ (rearranged), so it's at best metastable, and a loose complex of those would be lower.", "ωB97M-V": 8.56, "PBE0-D3(BJ)": 8.41, "r²SCAN-D4": 8.3, "B2GP-PLYP-D3(BJ)": 8.6}, {"member": "TiCl3(NC4H8) (X = NC4H8, pyrrolidino)", "note": "In ωB97M-V the form found of TiCl3(NC4H8)⁺ lies 0.36 eV above TiCl3 and NC4H8⁺ (rearranged), so it's at best metastable, and a loose complex of those would be lower.", "ωB97M-V": 8.45, "PBE0-D3(BJ)": 8.29, "r²SCAN-D4": 8.2, "B2GP-PLYP-D3(BJ)": 8.51}, {"member": "TiCl3(NSi2H6) (X = NSi2H6, disilylamido)", "note": "In ωB97M-V the form found of TiCl3(NSi2H6)⁺ lies 0.30 eV above TiCl3 and NSi2H6⁺ (rearranged), so it's at best metastable, and a loose complex of those would be lower.", "ωB97M-V": 9.59, "PBE0-D3(BJ)": 9.41, "r²SCAN-D4": 9.3, "B2GP-PLYP-D3(BJ)": 9.62, "CCSD(T)": 9.68}, {"member": "TiCl3(hmds) (X = hmds, bis(trimethylsilyl)amido)", "ωB97M-V": 8.89, "PBE0-D3(BJ)": 8.65, "r²SCAN-D4": 8.5, "B2GP-PLYP-D3(BJ)": 8.95}, {"member": "TiCl3(OH) (X = OH, hydroxo)", "ωB97M-V": 10.94, "PBE0-D3(BJ)": 10.78, "r²SCAN-D4": 10.76, "B2GP-PLYP-D3(BJ)": 10.92, "CCSD(T)": 11.03}, {"member": "TiCl3(OMe) (X = OMe, methoxo)", "ωB97M-V": 10.71, "PBE0-D3(BJ)": 10.55, "r²SCAN-D4": 10.5, "B2GP-PLYP-D3(BJ)": 10.66, "CCSD(T)": 10.79}, {"member": "TiCl3(OEt) (X = OEt, ethoxo)", "note": "In ωB97M-V the form found of TiCl3(OEt)⁺ lies 0.26 eV above TiCl3 and OEt⁺ (rearranged), so it's at best metastable, and a loose complex of those would be lower.", "ωB97M-V": 10.36, "PBE0-D3(BJ)": 10.17, "r²SCAN-D4": 10.03, "B2GP-PLYP-D3(BJ)": 10.46, "CCSD(T)": 10.57}, {"member": "TiCl3(OiPr) (X = OiPr, isopropoxo)", "note": "In ωB97M-V the form found of TiCl3(OiPr)⁺ lies 0.67 eV above TiCl3 and OiPr⁺ (rearranged), so it's at best metastable, and a loose complex of those would be lower.", "ωB97M-V": 10.19, "PBE0-D3(BJ)": 10.01, "r²SCAN-D4": 9.86, "B2GP-PLYP-D3(BJ)": 10.21}, {"member": "TiCl3(OtBu) (X = OtBu, tert-butoxo)", "note": "In ωB97M-V the form found of TiCl3(OtBu)⁺ lies 0.17 eV above TiCl3 and OtBu⁺ (rearranged), so it's at best metastable, and a loose complex of those would be lower.", "ωB97M-V": 10.03, "PBE0-D3(BJ)": 9.85, "r²SCAN-D4": 9.69, "B2GP-PLYP-D3(BJ)": 10.04}, {"member": "TiCl3(OCH2CF3) (X = OCH2CF3, 2,2,2-trifluoroethoxo)", "note": "TiCl3(OCH2CF3)⁺ has 1 new Ti–F contact at a bonding distance (2.18 Å). So this value isn't comparable with an intact ion's.", "ωB97M-V": 10.69, "PBE0-D3(BJ)": 10.57, "r²SCAN-D4": 10.45, "B2GP-PLYP-D3(BJ)": 10.7}, {"member": "TiCl3(OPh) (X = OPh, phenoxo)", "ωB97M-V": 8.54, "PBE0-D3(BJ)": 8.49, "r²SCAN-D4": 8.44, "B2GP-PLYP-D3(BJ)": 8.66}, {"member": "TiCl3(OSiH3) (X = OSiH3, siloxo)", "note": "In ωB97M-V the form found of TiCl3(OSiH3)⁺ lies 0.20 eV above TiCl3 and SiH3O⁺ (rearranged), so it's at best metastable, and a loose complex of those would be lower.", "ωB97M-V": 10.83, "PBE0-D3(BJ)": 10.66, "r²SCAN-D4": 10.64, "B2GP-PLYP-D3(BJ)": 10.79, "CCSD(T)": 10.91}, {"member": "TiCl3(OSiMe3) (X = OSiMe3, trimethylsiloxo)", "ωB97M-V": 9.68, "PBE0-D3(BJ)": 9.52, "r²SCAN-D4": 9.39, "B2GP-PLYP-D3(BJ)": 9.64}, {"member": "TiCl3(SMe) (X = SMe, methanethiolato)", "ωB97M-V": 9.23, "PBE0-D3(BJ)": 9.14, "r²SCAN-D4": 9.12, "B2GP-PLYP-D3(BJ)": 9.22, "CCSD(T)": 9.32}, {"member": "TiCl3(StBu) (X = StBu, tert-butanethiolato)", "note": "In ωB97M-V the form found of TiCl3(StBu)⁺ lies 0.16 eV above TiCl3 and StBu⁺ (rearranged), so it's at best metastable, and a loose complex of those would be lower.", "ωB97M-V": 8.96, "PBE0-D3(BJ)": 8.84, "r²SCAN-D4": 8.82, "B2GP-PLYP-D3(BJ)": 8.97}, {"member": "TiCl3(O2CH) (X = O2CH, formato)", "ωB97M-V": 10.51, "PBE0-D3(BJ)": 10.35, "r²SCAN-D4": 10.34, "B2GP-PLYP-D3(BJ)": 10.52, "CCSD(T)": 10.61}, {"member": "TiCl3(OAc) (X = OAc, acetato)", "ωB97M-V": 10.22, "PBE0-D3(BJ)": 10.04, "r²SCAN-D4": 10.02, "B2GP-PLYP-D3(BJ)": 10.23, "CCSD(T)": 10.32}, {"member": "TiCl3(acac) (X = acac, acetylacetonato)", "ωB97M-V": 9.03, "PBE0-D3(BJ)": 8.99, "r²SCAN-D4": 8.93, "B2GP-PLYP-D3(BJ)": 9.04}, {"member": "TiCl3(hfac) (X = hfac, hexafluoroacetylacetonato)", "ωB97M-V": 10.01, "PBE0-D3(BJ)": 9.82, "r²SCAN-D4": 9.79, "B2GP-PLYP-D3(BJ)": 10.01}, {"member": "TiCl3(Me-amd) (X = Me-amd, N,N'-dimethylacetamidinato)", "ωB97M-V": 8.19, "PBE0-D3(BJ)": 8.02, "r²SCAN-D4": 7.93, "B2GP-PLYP-D3(BJ)": 8.22}, {"member": "TiCl3(dmae) (X = dmae, 2-dimethylaminoethoxo)", "note": "TiCl3(dmae)⁺ has 1 stretched or broken Ti–N bond (3.91 Å). So this value isn't comparable with an intact ion's.", "ωB97M-V": 8.21, "PBE0-D3(BJ)": 7.99, "r²SCAN-D4": 7.91, "B2GP-PLYP-D3(BJ)": 8.24}, {"member": "TiCl3(dmp) (X = dmp, 3-dimethylaminopropyl)", "note": "In ωB97M-V the form found of TiCl3(dmp)⁺ lies 0.57 eV above TiCl3 and dmp⁺ (rearranged), so it's at best metastable, and a loose complex of those would be lower.", "ωB97M-V": 8.16, "PBE0-D3(BJ)": 7.92, "r²SCAN-D4": 7.78, "B2GP-PLYP-D3(BJ)": 7.95}], "agreement": {"margin": 0.05, "all methods": {"on_each_member's_sign": {"agree": 50, "disagree": 0}, "on_each_pair's_order": {"agree": 1104, "disagree": 53, "too_close_to_tell": 68}}, "PBE0-D3(BJ) against ωB97M-V": {"on_each_member's_sign": {"agree": 50, "disagree": 0}, "on_each_pair's_order": {"agree": 1159, "disagree": 10, "too_close_to_tell": 56}, "mean_difference": -0.119, "mean_absolute_difference_as_percent_of_the_mean_size": 1.6, "mean_absolute_difference_in_changes_between_members_as_percent_of_their_mean_size": 8.8}, "r²SCAN-D4 against ωB97M-V": {"on_each_member's_sign": {"agree": 50, "disagree": 0}, "on_each_pair's_order": {"agree": 1113, "disagree": 49, "too_close_to_tell": 63}, "mean_difference": -0.164, "mean_absolute_difference_as_percent_of_the_mean_size": 2.9, "mean_absolute_difference_in_changes_between_members_as_percent_of_their_mean_size": 19.1}, "B2GP-PLYP-D3(BJ) against ωB97M-V": {"on_each_member's_sign": {"agree": 50, "disagree": 0}, "on_each_pair's_order": {"agree": 1138, "disagree": 23, "too_close_to_tell": 64}, "mean_difference": 0.0308, "mean_absolute_difference_as_percent_of_the_mean_size": 1.0, "mean_absolute_difference_in_changes_between_members_as_percent_of_their_mean_size": 12.1}, "CCSD(T) against ωB97M-V": {"on_each_member's_sign": {"agree": 24, "disagree": 0}, "on_each_pair's_order": {"agree": 262, "disagree": 1, "too_close_to_tell": 13}, "mean_difference": 0.138, "mean_absolute_difference_as_percent_of_the_mean_size": 1.5, "mean_absolute_difference_in_changes_between_members_as_percent_of_their_mean_size": 11.5}}}, {"quantity": "the adiabatic electron affinity, in eV", "methods_and_checks": ["Single points in PySCF, in a triple-zeta basis with diffuse functions (quadruple zeta for CCSD(T)), on ωB97X-D3(BJ) structures, with a shared spin–orbit shift and, unless the value is vertical, zero-point energy. A member may never have been made. Each ion has the lowest form that any start reached. Other isomers weren't searched for, and may lie lower. The check that follows covers only the members that are marked as within it. On 36 measured adiabatic electron affinities of transition metals' compounds (mostly oxides and carbonyls, with only two halides), ωB97M-V is off by a mean of 0.20 eV (9.8%), which passes the limit of 12% that was set beforehand, as do its trends."], "members": [{"member": "TiCpCl3 (X = Cp)", "ωB97M-V": 2.41, "PBE0-D3(BJ)": 2.15, "r²SCAN-D4": 1.89, "B2GP-PLYP-D3(BJ)": 1.89}, {"member": "Ti(MeCp)Cl3 (X = MeCp, methylcyclopentadienyl)", "ωB97M-V": 2.35, "PBE0-D3(BJ)": 2.09, "r²SCAN-D4": 1.83, "B2GP-PLYP-D3(BJ)": 1.82}, {"member": "Ti(allyl)Cl3 (X = allyl, allyl)", "ωB97M-V": 2.64, "PBE0-D3(BJ)": 2.45, "r²SCAN-D4": 2.2, "B2GP-PLYP-D3(BJ)": 2.21, "CCSD(T)": 2.31}, {"member": "TiHCl3 (X = H)", "ωB97M-V": 2.7, "PBE0-D3(BJ)": 2.51, "r²SCAN-D4": 2.2, "B2GP-PLYP-D3(BJ)": 2.37, "CCSD(T)": 2.4}, {"member": "TiMeCl3 (X = Me)", "ωB97M-V": 2.46, "PBE0-D3(BJ)": 2.25, "r²SCAN-D4": 1.91, "B2GP-PLYP-D3(BJ)": 2.12, "CCSD(T)": 2.17}, {"member": "TiEtCl3 (X = Et)", "ωB97M-V": 2.39, "PBE0-D3(BJ)": 2.18, "r²SCAN-D4": 1.86, "B2GP-PLYP-D3(BJ)": 2.04, "CCSD(T)": 2.09}, {"member": "Ti(iPr)Cl3 (X = iPr, isopropyl)", "ωB97M-V": 2.37, "PBE0-D3(BJ)": 2.16, "r²SCAN-D4": 1.85, "B2GP-PLYP-D3(BJ)": 2.01, "CCSD(T)": 2.06}, {"member": "Ti(tBu)Cl3 (X = tBu, tert-butyl)", "ωB97M-V": 2.38, "PBE0-D3(BJ)": 2.16, "r²SCAN-D4": 1.86, "B2GP-PLYP-D3(BJ)": 2.0}, {"member": "Ti(CH2tBu)Cl3 (X = CH2tBu, neopentyl)", "ωB97M-V": 2.49, "PBE0-D3(BJ)": 2.26, "r²SCAN-D4": 1.95, "B2GP-PLYP-D3(BJ)": 2.11}, {"member": "Ti(CH2SiMe3)Cl3 (X = CH2SiMe3, trimethylsilylmethyl)", "ωB97M-V": 2.52, "PBE0-D3(BJ)": 2.29, "r²SCAN-D4": 1.97, "B2GP-PLYP-D3(BJ)": 2.14}, {"member": "Ti(CH2Ph)Cl3 (X = CH2Ph, benzyl)", "ωB97M-V": 2.6, "PBE0-D3(BJ)": 2.39, "r²SCAN-D4": 2.08, "B2GP-PLYP-D3(BJ)": 2.21}, {"member": "Ti(CF3)Cl3 (X = CF3, trifluoromethyl)", "ωB97M-V": 3.3, "PBE0-D3(BJ)": 3.05, "r²SCAN-D4": 2.69, "B2GP-PLYP-D3(BJ)": 2.92}, {"member": "Ti(vinyl)Cl3 (X = vinyl, vinyl)", "ωB97M-V": 2.6, "PBE0-D3(BJ)": 2.38, "r²SCAN-D4": 2.09, "B2GP-PLYP-D3(BJ)": 2.2, "CCSD(T)": 2.3}, {"member": "TiPhCl3 (X = Ph)", "ωB97M-V": 2.66, "PBE0-D3(BJ)": 2.43, "r²SCAN-D4": 2.13, "B2GP-PLYP-D3(BJ)": 2.23}, {"member": "Ti(SiH3)Cl3 (X = SiH3, silyl)", "ωB97M-V": 2.83, "PBE0-D3(BJ)": 2.69, "r²SCAN-D4": 2.43, "B2GP-PLYP-D3(BJ)": 2.48, "CCSD(T)": 2.55}, {"member": "Ti(SiMe3)Cl3 (X = SiMe3, trimethylsilyl)", "ωB97M-V": 2.4, "PBE0-D3(BJ)": 2.3, "r²SCAN-D4": 2.08, "B2GP-PLYP-D3(BJ)": 2.14}, {"member": "Ti(SiCl3)Cl3 (X = SiCl3, trichlorosilyl)", "ωB97M-V": 3.43, "PBE0-D3(BJ)": 3.25, "r²SCAN-D4": 2.98, "B2GP-PLYP-D3(BJ)": 3.02}, {"member": "Ti(GeH3)Cl3 (X = GeH3, germyl)", "ωB97M-V": 2.93, "PBE0-D3(BJ)": 2.76, "r²SCAN-D4": 2.49, "B2GP-PLYP-D3(BJ)": 2.55, "CCSD(T)": 2.63}, {"member": "TiFCl3 (X = F)", "note": "CCSD(T) is unsure, since its triples move it by 0.63 eV for this value.", "ωB97M-V": 2.91, "PBE0-D3(BJ)": 2.65, "r²SCAN-D4": 2.24, "B2GP-PLYP-D3(BJ)": 2.55, "CCSD(T)": 2.6}, {"member": "TiCl4 (X = Cl)", "note": "ωB97M-V is 0.38 eV from CCSD(T) for this value, so the main value is unsure. CCSD(T) is unsure, since its triples move it by 0.69 eV for this value.", "ωB97M-V": 3.11, "PBE0-D3(BJ)": 2.84, "r²SCAN-D4": 2.45, "B2GP-PLYP-D3(BJ)": 2.64, "CCSD(T)": 2.73}, {"member": "TiCl3Br (X = Br)", "note": "ωB97M-V is 0.41 eV from CCSD(T) for this value, so the main value is unsure. CCSD(T) is unsure, since its triples move it by 0.71 eV for this value.", "ωB97M-V": 3.16, "PBE0-D3(BJ)": 2.87, "r²SCAN-D4": 2.48, "B2GP-PLYP-D3(BJ)": 2.64, "CCSD(T)": 2.75}, {"member": "TiCl3I (X = I)", "note": "ωB97M-V is 0.45 eV from CCSD(T) for this value, so the main value is unsure. CCSD(T) is unsure, since its triples move it by 0.74 eV for this value.", "ωB97M-V": 3.25, "PBE0-D3(BJ)": 2.95, "r²SCAN-D4": 2.56, "B2GP-PLYP-D3(BJ)": 2.66, "CCSD(T)": 2.8}, {"member": "TiCl3(NCO) (X = NCO, isocyanato)", "note": "CCSD(T) is unsure, since its triples move it by 0.66 eV for this value.", "ωB97M-V": 3.11, "PBE0-D3(BJ)": 2.83, "r²SCAN-D4": 2.44, "B2GP-PLYP-D3(BJ)": 2.68, "CCSD(T)": 2.78}, {"member": "TiCl3(NH2) (X = NH2, amido)", "ωB97M-V": 2.45, "PBE0-D3(BJ)": 2.21, "r²SCAN-D4": 1.86, "B2GP-PLYP-D3(BJ)": 2.06, "CCSD(T)": 2.14}, {"member": "TiCl3(NHMe) (X = NHMe, methylamido)", "ωB97M-V": 2.36, "PBE0-D3(BJ)": 2.13, "r²SCAN-D4": 1.78, "B2GP-PLYP-D3(BJ)": 1.93, "CCSD(T)": 2.01}, {"member": "TiCl3(NHtBu) (X = NHtBu, tert-butylamido)", "ωB97M-V": 2.4, "PBE0-D3(BJ)": 2.16, "r²SCAN-D4": 1.82, "B2GP-PLYP-D3(BJ)": 1.95}, {"member": "TiCl3(NMe2) (X = NMe2, dimethylamido)", "note": "ωB97M-V is 0.37 eV from CCSD(T) for this value, so the main value is unsure.", "ωB97M-V": 2.34, "PBE0-D3(BJ)": 2.11, "r²SCAN-D4": 1.77, "B2GP-PLYP-D3(BJ)": 1.87, "CCSD(T)": 1.96}, {"member": "TiCl3(NEtMe) (X = NEtMe, ethylmethylamido)", "ωB97M-V": 2.32, "PBE0-D3(BJ)": 2.09, "r²SCAN-D4": 1.75, "B2GP-PLYP-D3(BJ)": 1.85}, {"member": "TiCl3(NEt2) (X = NEt2, diethylamido)", "ωB97M-V": 2.31, "PBE0-D3(BJ)": 2.07, "r²SCAN-D4": 1.74, "B2GP-PLYP-D3(BJ)": 1.83}, {"member": "TiCl3(NC4H8) (X = NC4H8, pyrrolidino)", "ωB97M-V": 2.29, "PBE0-D3(BJ)": 2.05, "r²SCAN-D4": 1.71, "B2GP-PLYP-D3(BJ)": 1.81}, {"member": "TiCl3(NSi2H6) (X = NSi2H6, disilylamido)", "note": "ωB97M-V is 0.35 eV from CCSD(T) for this value, so the main value is unsure. CCSD(T) is unsure, since its triples move it by 0.61 eV for this value.", "ωB97M-V": 2.75, "PBE0-D3(BJ)": 2.51, "r²SCAN-D4": 2.18, "B2GP-PLYP-D3(BJ)": 2.29, "CCSD(T)": 2.4}, {"member": "TiCl3(hmds) (X = hmds, bis(trimethylsilyl)amido)", "ωB97M-V": 2.61, "PBE0-D3(BJ)": 2.36, "r²SCAN-D4": 2.05, "B2GP-PLYP-D3(BJ)": 2.15}, {"member": "TiCl3(OH) (X = OH, hydroxo)", "note": "CCSD(T) is unsure, since its triples move it by 0.60 eV for this value.", "ωB97M-V": 2.57, "PBE0-D3(BJ)": 2.32, "r²SCAN-D4": 1.95, "B2GP-PLYP-D3(BJ)": 2.2, "CCSD(T)": 2.26}, {"member": "TiCl3(OMe) (X = OMe, methoxo)", "note": "ωB97M-V is 0.36 eV from CCSD(T) for this value, so the main value is unsure. CCSD(T) is unsure, since its triples move it by 0.61 eV for this value.", "ωB97M-V": 2.43, "PBE0-D3(BJ)": 2.17, "r²SCAN-D4": 1.81, "B2GP-PLYP-D3(BJ)": 1.99, "CCSD(T)": 2.07}, {"member": "TiCl3(OEt) (X = OEt, ethoxo)", "note": "ωB97M-V is 0.37 eV from CCSD(T) for this value, so the main value is unsure. CCSD(T) is unsure, since its triples move it by 0.61 eV for this value.", "ωB97M-V": 2.41, "PBE0-D3(BJ)": 2.13, "r²SCAN-D4": 1.77, "B2GP-PLYP-D3(BJ)": 1.96, "CCSD(T)": 2.04}, {"member": "TiCl3(OiPr) (X = OiPr, isopropoxo)", "ωB97M-V": 2.4, "PBE0-D3(BJ)": 2.12, "r²SCAN-D4": 1.75, "B2GP-PLYP-D3(BJ)": 1.94}, {"member": "TiCl3(OtBu) (X = OtBu, tert-butoxo)", "ωB97M-V": 2.38, "PBE0-D3(BJ)": 2.1, "r²SCAN-D4": 1.74, "B2GP-PLYP-D3(BJ)": 1.92}, {"member": "TiCl3(OCH2CF3) (X = OCH2CF3, 2,2,2-trifluoroethoxo)", "ωB97M-V": 2.84, "PBE0-D3(BJ)": 2.58, "r²SCAN-D4": 2.21, "B2GP-PLYP-D3(BJ)": 2.42}, {"member": "TiCl3(OPh) (X = OPh, phenoxo)", "ωB97M-V": 2.74, "PBE0-D3(BJ)": 2.47, "r²SCAN-D4": 2.1, "B2GP-PLYP-D3(BJ)": 2.29}, {"member": "TiCl3(OSiH3) (X = OSiH3, siloxo)", "note": "CCSD(T) is unsure, since its triples move it by 0.61 eV for this value.", "ωB97M-V": 2.67, "PBE0-D3(BJ)": 2.4, "r²SCAN-D4": 2.04, "B2GP-PLYP-D3(BJ)": 2.25, "CCSD(T)": 2.32}, {"member": "TiCl3(OSiMe3) (X = OSiMe3, trimethylsiloxo)", "ωB97M-V": 2.54, "PBE0-D3(BJ)": 2.26, "r²SCAN-D4": 1.9, "B2GP-PLYP-D3(BJ)": 2.12}, {"member": "TiCl3(SMe) (X = SMe, methanethiolato)", "note": "ωB97M-V is 0.38 eV from CCSD(T) for this value, so the main value is unsure. CCSD(T) is unsure, since its triples move it by 0.66 eV for this value.", "ωB97M-V": 2.86, "PBE0-D3(BJ)": 2.61, "r²SCAN-D4": 2.26, "B2GP-PLYP-D3(BJ)": 2.35, "CCSD(T)": 2.48}, {"member": "TiCl3(StBu) (X = StBu, tert-butanethiolato)", "ωB97M-V": 2.89, "PBE0-D3(BJ)": 2.62, "r²SCAN-D4": 2.28, "B2GP-PLYP-D3(BJ)": 2.34}, {"member": "TiCl3(O2CH) (X = O2CH, formato)", "note": "ωB97M-V is 0.37 eV from CCSD(T) for this value, so the main value is unsure. CCSD(T) is unsure, since its triples move it by 0.67 eV for this value.", "ωB97M-V": 3.07, "PBE0-D3(BJ)": 2.8, "r²SCAN-D4": 2.42, "B2GP-PLYP-D3(BJ)": 2.65, "CCSD(T)": 2.7}, {"member": "TiCl3(OAc) (X = OAc, acetato)", "note": "ωB97M-V is 0.35 eV from CCSD(T) for this value, so the main value is unsure. CCSD(T) is unsure, since its triples move it by 0.66 eV for this value.", "ωB97M-V": 2.9, "PBE0-D3(BJ)": 2.62, "r²SCAN-D4": 2.24, "B2GP-PLYP-D3(BJ)": 2.48, "CCSD(T)": 2.55}, {"member": "TiCl3(acac) (X = acac, acetylacetonato)", "note": "ωB97M-V lies 0.31 eV outside the other functionals' range for this value, so the main value is unsure. In smaller compounds of transition metals where it did so, CCSD(T) usually lay towards the others.", "ωB97M-V": 2.56, "PBE0-D3(BJ)": 2.25, "r²SCAN-D4": 1.92, "B2GP-PLYP-D3(BJ)": 2.13}, {"member": "TiCl3(hfac) (X = hfac, hexafluoroacetylacetonato)", "note": "ωB97M-V lies 0.30 eV outside the other functionals' range for this value, so the main value is unsure. In smaller compounds of transition metals where it did so, CCSD(T) usually lay towards the others.", "ωB97M-V": 3.27, "PBE0-D3(BJ)": 2.97, "r²SCAN-D4": 2.61, "B2GP-PLYP-D3(BJ)": 2.85}, {"member": "TiCl3(Me-amd) (X = Me-amd, N,N'-dimethylacetamidinato)", "ωB97M-V": 2.35, "PBE0-D3(BJ)": 2.06, "r²SCAN-D4": 1.73, "B2GP-PLYP-D3(BJ)": 1.9}, {"member": "TiCl3(dmae) (X = dmae, 2-dimethylaminoethoxo)", "ωB97M-V": 2.36, "PBE0-D3(BJ)": 2.08, "r²SCAN-D4": 1.71, "B2GP-PLYP-D3(BJ)": 1.91}, {"member": "TiCl3(dmp) (X = dmp, 3-dimethylaminopropyl)", "ωB97M-V": 2.22, "PBE0-D3(BJ)": 1.96, "r²SCAN-D4": 1.65, "B2GP-PLYP-D3(BJ)": 1.8}], "agreement": {"margin": 0.05, "all methods": {"on_each_member's_sign": {"agree": 50, "disagree": 0}, "on_each_pair's_order": {"agree": 949, "disagree": 20, "too_close_to_tell": 256}}, "PBE0-D3(BJ) against ωB97M-V": {"on_each_member's_sign": {"agree": 50, "disagree": 0}, "on_each_pair's_order": {"agree": 1015, "disagree": 2, "too_close_to_tell": 208}, "mean_difference": -0.244, "mean_absolute_difference_as_percent_of_the_mean_size": 9.2, "mean_absolute_difference_in_changes_between_members_as_percent_of_their_mean_size": 12.8}, "r²SCAN-D4 against ωB97M-V": {"on_each_member's_sign": {"agree": 50, "disagree": 0}, "on_each_pair's_order": {"agree": 977, "disagree": 12, "too_close_to_tell": 236}, "mean_difference": -0.578, "mean_absolute_difference_as_percent_of_the_mean_size": 21.8, "mean_absolute_difference_in_changes_between_members_as_percent_of_their_mean_size": 24.5}, "B2GP-PLYP-D3(BJ) against ωB97M-V": {"on_each_member's_sign": {"agree": 50, "disagree": 0}, "on_each_pair's_order": {"agree": 1012, "disagree": 1, "too_close_to_tell": 212}, "mean_difference": -0.428, "mean_absolute_difference_as_percent_of_the_mean_size": 16.2, "mean_absolute_difference_in_changes_between_members_as_percent_of_their_mean_size": 19.3}, "CCSD(T) against ωB97M-V": {"on_each_member's_sign": {"agree": 24, "disagree": 0}, "on_each_pair's_order": {"agree": 235, "disagree": 0, "too_close_to_tell": 41}, "mean_difference": -0.34, "mean_absolute_difference_as_percent_of_the_mean_size": 12.5, "mean_absolute_difference_in_changes_between_members_as_percent_of_their_mean_size": 14.1}}}, {"quantity": "the peak of the total cross section for ionisation by electrons, in Å²", "methods_and_checks": ["The binary-encounter-Bethe (BEB) model, on PySCF's Hartree–Fock orbitals with its threshold moved to DFT's ionisation energy, or on G₀W₀'s levels from ωB97X-D3(BJ). Both have core potentials beyond Ne. On 1 measured peak cross section of a transition metal's compound, BEB on Hartree–Fock's levels is off by 0.30 Å² (2.0%), but that is too few to judge."], "members": [{"member": "TiCpCl3 (X = Cp)", "BEB on Hartree–Fock's levels": 22.0, "BEB on G₀W₀'s levels": 25.3}, {"member": "Ti(MeCp)Cl3 (X = MeCp, methylcyclopentadienyl)", "BEB on Hartree–Fock's levels": 24.3, "BEB on G₀W₀'s levels": 28.2}, {"member": "Ti(allyl)Cl3 (X = allyl, allyl)", "BEB on Hartree–Fock's levels": 18.9, "BEB on G₀W₀'s levels": 21.7}, {"member": "TiHCl3 (X = H)", "BEB on Hartree–Fock's levels": 12.1, "BEB on G₀W₀'s levels": 13.7}, {"member": "TiMeCl3 (X = Me)", "BEB on Hartree–Fock's levels": 14.7, "BEB on G₀W₀'s levels": 16.7}, {"member": "TiEtCl3 (X = Et)", "BEB on Hartree–Fock's levels": 17.2, "BEB on G₀W₀'s levels": 19.6}, {"member": "Ti(iPr)Cl3 (X = iPr, isopropyl)", "BEB on Hartree–Fock's levels": 19.6, "BEB on G₀W₀'s levels": 22.4}, {"member": "Ti(tBu)Cl3 (X = tBu, tert-butyl)", "BEB on Hartree–Fock's levels": 22.0, "BEB on G₀W₀'s levels": 25.3}, {"member": "Ti(CH2tBu)Cl3 (X = CH2tBu, neopentyl)", "BEB on Hartree–Fock's levels": 24.4, "BEB on G₀W₀'s levels": 28.0}, {"member": "Ti(CH2SiMe3)Cl3 (X = CH2SiMe3, trimethylsilylmethyl)", "BEB on Hartree–Fock's levels": 25.7, "BEB on G₀W₀'s levels": 29.5}, {"member": "Ti(CH2Ph)Cl3 (X = CH2Ph, benzyl)", "BEB on Hartree–Fock's levels": 26.2, "BEB on G₀W₀'s levels": 30.3}, {"member": "Ti(CF3)Cl3 (X = CF3, trifluoromethyl)", "BEB on Hartree–Fock's levels": 15.1, "BEB on G₀W₀'s levels": 17.7}, {"member": "Ti(vinyl)Cl3 (X = vinyl, vinyl)", "BEB on Hartree–Fock's levels": 16.3, "BEB on G₀W₀'s levels": 18.7}, {"member": "TiPhCl3 (X = Ph)", "BEB on Hartree–Fock's levels": 23.7, "BEB on G₀W₀'s levels": 27.3}, {"member": "Ti(SiH3)Cl3 (X = SiH3, silyl)", "BEB on Hartree–Fock's levels": 16.1, "BEB on G₀W₀'s levels": 18.2}, {"member": "Ti(SiMe3)Cl3 (X = SiMe3, trimethylsilyl)", "BEB on Hartree–Fock's levels": 23.6, "BEB on G₀W₀'s levels": 27.0}, {"member": "Ti(SiCl3)Cl3 (X = SiCl3, trichlorosilyl)", "BEB on Hartree–Fock's levels": 22.7, "BEB on G₀W₀'s levels": 26.1}, {"member": "Ti(GeH3)Cl3 (X = GeH3, germyl)", "BEB on Hartree–Fock's levels": 16.2, "BEB on G₀W₀'s levels": 18.3}, {"member": "TiFCl3 (X = F)", "BEB on Hartree–Fock's levels": 12.1, "BEB on G₀W₀'s levels": 14.0}, {"member": "TiCl4 (X = Cl)", "BEB on Hartree–Fock's levels": 14.7, "BEB on G₀W₀'s levels": 16.5}, {"member": "TiCl3Br (X = Br)", "BEB on Hartree–Fock's levels": 15.4, "BEB on G₀W₀'s levels": 17.3}, {"member": "TiCl3I (X = I)", "BEB on Hartree–Fock's levels": 16.6, "BEB on G₀W₀'s levels": 18.6}, {"member": "TiCl3(NCO) (X = NCO, isocyanato)", "BEB on Hartree–Fock's levels": 15.3, "BEB on G₀W₀'s levels": 17.6}, {"member": "TiCl3(NH2) (X = NH2, amido)", "BEB on Hartree–Fock's levels": 14.3, "BEB on G₀W₀'s levels": 16.4}, {"member": "TiCl3(NHMe) (X = NHMe, methylamido)", "BEB on Hartree–Fock's levels": 16.7, "BEB on G₀W₀'s levels": 19.1}, {"member": "TiCl3(NHtBu) (X = NHtBu, tert-butylamido)", "BEB on Hartree–Fock's levels": 23.9, "BEB on G₀W₀'s levels": 27.4}, {"member": "TiCl3(NMe2) (X = NMe2, dimethylamido)", "BEB on Hartree–Fock's levels": 19.1, "BEB on G₀W₀'s levels": 21.9}, {"member": "TiCl3(NEtMe) (X = NEtMe, ethylmethylamido)", "BEB on Hartree–Fock's levels": 21.5, "BEB on G₀W₀'s levels": 24.6}, {"member": "TiCl3(NEt2) (X = NEt2, diethylamido)", "BEB on Hartree–Fock's levels": 23.9, "BEB on G₀W₀'s levels": 27.4}, {"member": "TiCl3(NC4H8) (X = NC4H8, pyrrolidino)", "BEB on Hartree–Fock's levels": 23.1, "BEB on G₀W₀'s levels": 26.6}, {"member": "TiCl3(NSi2H6) (X = NSi2H6, disilylamido)", "BEB on Hartree–Fock's levels": 20.9, "BEB on G₀W₀'s levels": 23.9}, {"member": "TiCl3(hmds) (X = hmds, bis(trimethylsilyl)amido)", "BEB on Hartree–Fock's levels": 35.8, "BEB on G₀W₀'s levels": 41.4}, {"member": "TiCl3(OH) (X = OH, hydroxo)", "BEB on Hartree–Fock's levels": 13.3, "BEB on G₀W₀'s levels": 15.4}, {"member": "TiCl3(OMe) (X = OMe, methoxo)", "BEB on Hartree–Fock's levels": 15.7, "BEB on G₀W₀'s levels": 18.1}, {"member": "TiCl3(OEt) (X = OEt, ethoxo)", "BEB on Hartree–Fock's levels": 18.3, "BEB on G₀W₀'s levels": 20.8}, {"member": "TiCl3(OiPr) (X = OiPr, isopropoxo)", "BEB on Hartree–Fock's levels": 20.7, "BEB on G₀W₀'s levels": 23.5}, {"member": "TiCl3(OtBu) (X = OtBu, tert-butoxo)", "BEB on Hartree–Fock's levels": 23.0, "BEB on G₀W₀'s levels": 26.2}, {"member": "TiCl3(OCH2CF3) (X = OCH2CF3, 2,2,2-trifluoroethoxo)", "BEB on Hartree–Fock's levels": 18.5, "BEB on G₀W₀'s levels": 21.7}, {"member": "TiCl3(OPh) (X = OPh, phenoxo)", "BEB on Hartree–Fock's levels": 24.4, "BEB on G₀W₀'s levels": 28.3}, {"member": "TiCl3(OSiH3) (X = OSiH3, siloxo)", "BEB on Hartree–Fock's levels": 16.6, "BEB on G₀W₀'s levels": 19.0}, {"member": "TiCl3(OSiMe3) (X = OSiMe3, trimethylsiloxo)", "BEB on Hartree–Fock's levels": 24.1, "BEB on G₀W₀'s levels": 27.4}, {"member": "TiCl3(SMe) (X = SMe, methanethiolato)", "BEB on Hartree–Fock's levels": 17.8, "BEB on G₀W₀'s levels": 20.4}, {"member": "TiCl3(StBu) (X = StBu, tert-butanethiolato)", "BEB on Hartree–Fock's levels": 25.1, "BEB on G₀W₀'s levels": 28.9}, {"member": "TiCl3(O2CH) (X = O2CH, formato)", "BEB on Hartree–Fock's levels": 15.5, "BEB on G₀W₀'s levels": 18.0}, {"member": "TiCl3(OAc) (X = OAc, acetato)", "BEB on Hartree–Fock's levels": 17.8, "BEB on G₀W₀'s levels": 20.8}, {"member": "TiCl3(acac) (X = acac, acetylacetonato)", "BEB on Hartree–Fock's levels": 24.8, "BEB on G₀W₀'s levels": 29.2}, {"member": "TiCl3(hfac) (X = hfac, hexafluoroacetylacetonato)", "BEB on Hartree–Fock's levels": 25.3, "BEB on G₀W₀'s levels": 30.3}, {"member": "TiCl3(Me-amd) (X = Me-amd, N,N'-dimethylacetamidinato)", "BEB on Hartree–Fock's levels": 25.2, "BEB on G₀W₀'s levels": 29.2}, {"member": "TiCl3(dmae) (X = dmae, 2-dimethylaminoethoxo)", "BEB on Hartree–Fock's levels": 24.9, "BEB on G₀W₀'s levels": 29.0}, {"member": "TiCl3(dmp) (X = dmp, 3-dimethylaminopropyl)", "BEB on Hartree–Fock's levels": 26.7, "BEB on G₀W₀'s levels": 30.8}], "agreement": {"BEB on G₀W₀'s levels against BEB on Hartree–Fock's levels": {"on_each_member's_sign": {"agree": 50, "disagree": 0}, "on_each_pair's_order": {"agree": 1203, "disagree": 9, "too_close_to_tell": 13}, "mean_difference": 3.04, "mean_absolute_difference_as_percent_of_the_mean_size": 15.0, "mean_absolute_difference_in_changes_between_members_as_percent_of_their_mean_size": 18.2}}}, {"quantity": "the mean static electronic polarisability, in Å³", "methods_and_checks": ["ωB97M-V without its VV10 term, in PySCF, with all electrons in x2c-TZVPPall and diffuse functions. The polarisability is the electronic part alone, from the dipole in small static fields. The check that follows covers only the members that are marked as within it. On 16 measured polarisabilities (of hydrides, halides, three metallocenes and OsO4), ωB97M-V is off by a mean of 0.31 Å³ (3.6%), which passes the limit of 6% that was set beforehand, as do its trends."], "members": [{"member": "TiCpCl3 (X = Cp)", "ωB97M-V": 19.3}, {"member": "Ti(MeCp)Cl3 (X = MeCp, methylcyclopentadienyl)", "ωB97M-V": 21.1}, {"member": "Ti(allyl)Cl3 (X = allyl, allyl)", "ωB97M-V": 17.4}, {"member": "TiHCl3 (X = H)", "ωB97M-V": 11.9}, {"member": "TiMeCl3 (X = Me)", "ωB97M-V": 13.9}, {"member": "TiEtCl3 (X = Et)", "ωB97M-V": 15.7}, {"member": "Ti(iPr)Cl3 (X = iPr, isopropyl)", "ωB97M-V": 17.6}, {"member": "Ti(tBu)Cl3 (X = tBu, tert-butyl)", "ωB97M-V": 19.5}, {"member": "Ti(CH2tBu)Cl3 (X = CH2tBu, neopentyl)", "ωB97M-V": 21.2}, {"member": "Ti(CH2SiMe3)Cl3 (X = CH2SiMe3, trimethylsilylmethyl)", "ωB97M-V": 23.0}, {"member": "Ti(CH2Ph)Cl3 (X = CH2Ph, benzyl)", "ωB97M-V": 24.7}, {"member": "Ti(CF3)Cl3 (X = CF3, trifluoromethyl)", "ωB97M-V": 14.2}, {"member": "Ti(vinyl)Cl3 (X = vinyl, vinyl)", "ωB97M-V": 15.8}, {"member": "TiPhCl3 (X = Ph)", "ωB97M-V": 22.9}, {"member": "Ti(SiH3)Cl3 (X = SiH3, silyl)", "ωB97M-V": 16.6}, {"member": "Ti(SiMe3)Cl3 (X = SiMe3, trimethylsilyl)", "ωB97M-V": 21.6}, {"member": "Ti(SiCl3)Cl3 (X = SiCl3, trichlorosilyl)", "ωB97M-V": 21.8}, {"member": "Ti(GeH3)Cl3 (X = GeH3, germyl)", "ωB97M-V": 17.3}, {"member": "TiFCl3 (X = F)", "ωB97M-V": 11.6}, {"member": "TiCl4 (X = Cl)", "ωB97M-V": 13.9}, {"member": "TiCl3Br (X = Br)", "ωB97M-V": 15.1}, {"member": "TiCl3I (X = I)", "ωB97M-V": 17.2}, {"member": "TiCl3(NCO) (X = NCO, isocyanato)", "ωB97M-V": 15.7}, {"member": "TiCl3(NH2) (X = NH2, amido)", "ωB97M-V": 13.3}, {"member": "TiCl3(NHMe) (X = NHMe, methylamido)", "ωB97M-V": 15.2}, {"member": "TiCl3(NHtBu) (X = NHtBu, tert-butylamido)", "ωB97M-V": 20.6}, {"member": "TiCl3(NMe2) (X = NMe2, dimethylamido)", "ωB97M-V": 17.2}, {"member": "TiCl3(NEtMe) (X = NEtMe, ethylmethylamido)", "ωB97M-V": 18.9}, {"member": "TiCl3(NEt2) (X = NEt2, diethylamido)", "ωB97M-V": 20.7}, {"member": "TiCl3(NC4H8) (X = NC4H8, pyrrolidino)", "ωB97M-V": 20.1}, {"member": "TiCl3(NSi2H6) (X = NSi2H6, disilylamido)", "ωB97M-V": 20.5}, {"member": "TiCl3(hmds) (X = hmds, bis(trimethylsilyl)amido)", "ωB97M-V": 30.5}, {"member": "TiCl3(OH) (X = OH, hydroxo)", "ωB97M-V": 12.4}, {"member": "TiCl3(OMe) (X = OMe, methoxo)", "ωB97M-V": 14.7}, {"member": "TiCl3(OEt) (X = OEt, ethoxo)", "ωB97M-V": 16.4}, {"member": "TiCl3(OiPr) (X = OiPr, isopropoxo)", "ωB97M-V": 18.2}, {"member": "TiCl3(OtBu) (X = OtBu, tert-butoxo)", "ωB97M-V": 20.0}, {"member": "TiCl3(OCH2CF3) (X = OCH2CF3, 2,2,2-trifluoroethoxo)", "ωB97M-V": 16.6}, {"member": "TiCl3(OPh) (X = OPh, phenoxo)", "ωB97M-V": 24.0}, {"member": "TiCl3(OSiH3) (X = OSiH3, siloxo)", "ωB97M-V": 16.4}, {"member": "TiCl3(OSiMe3) (X = OSiMe3, trimethylsiloxo)", "ωB97M-V": 21.3}, {"member": "TiCl3(SMe) (X = SMe, methanethiolato)", "ωB97M-V": 17.0}, {"member": "TiCl3(StBu) (X = StBu, tert-butanethiolato)", "ωB97M-V": 22.8}, {"member": "TiCl3(O2CH) (X = O2CH, formato)", "ωB97M-V": 14.3}, {"member": "TiCl3(OAc) (X = OAc, acetato)", "ωB97M-V": 16.3}, {"member": "TiCl3(acac) (X = acac, acetylacetonato)", "ωB97M-V": 23.0}, {"member": "TiCl3(hfac) (X = hfac, hexafluoroacetylacetonato)", "ωB97M-V": 23.2}, {"member": "TiCl3(Me-amd) (X = Me-amd, N,N'-dimethylacetamidinato)", "ωB97M-V": 21.7}, {"member": "TiCl3(dmae) (X = dmae, 2-dimethylaminoethoxo)", "ωB97M-V": 20.9}, {"member": "TiCl3(dmp) (X = dmp, 3-dimethylaminopropyl)", "ωB97M-V": 22.1}]}]}